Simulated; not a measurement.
{"formula": "Ag2Zn3F8", "space_group": "C2/m", "property": "dielectric response", "method": {"name": "r²SCAN perturbation theory, at 0 K", "program": "dft", "known_error": "In our tests against measurements, in r²SCAN, electronic permittivities under 5, in transition metals' compounds, were typically 10% off (4 crystals), and static ones under 20 were 4% off (85, mostly measured at room temperature)."}, "notes": ["The indices and the reflectance, at normal incidence, hold well below the gap and above the vibrations, and the polarisability is by Clausius and Mossotti's relation. A single permittivity is a mean over directions, and the single index and the reflectance follow from the mean electronic permittivity. The principal indices are listed lowest first, and the birefringence is their spread.", "Tensors have x along a and y in the plane of a and b, and a Born tensor is that of the atom at its site's listed position, with a row for each direction of the field. An element's sites are numbered in the structure's order.", "The listed frequencies are harmonic, at Γ and transverse, with each degenerate set given once. Stability away from Γ wasn't calculated.", "The remaining notes are on the crystal's structure and ground state.", "r²SCAN puts Cu's and Ag's filled d levels too high, so such a compound's gap is typically 1 to 2 eV too narrow, and can close."], "structure": {"cell": {"a": 10.942, "b": 6.244, "c": 5.277, "beta": 92.03}, "sites": [["Ag", "4i", 0.2786, 0, 0.9839], ["Zn", "2a", 0, 0, 0], ["Zn", "4h", 0, 0.2585, 0.5], ["F", "4i", 0.0974, 0, 0.6749], ["F", "4i", 0.3969, 0, 0.3633], ["F", "8j", 0.0988, 0.223, 0.1886]], "relaxed_in": "r²SCAN", "starting_structure": "a calculated one from the Alexandria database"}, "values": {"static_permittivity": 7.52, "electronic_permittivity": 2.58, "ionic_permittivity": 4.94, "refractive_index": 1.61, "principal_refractive_indices": [1.589, 1.598, 1.628], "birefringence": 0.039, "reflectance_below_the_gap": 0.054, "electronic_polarisability_Å3_per_formula_unit": 14.8, "static_permittivity_tensor": [[7.61, 0, -0.68], [0, 7.3, 0], [-0.68, 0, 7.63]], "electronic_permittivity_tensor": [[2.55, 0, 0], [0, 2.65, 0], [0, 0, 2.53]], "born_charges_e": [{"site": "Ag", "mean": 1.35, "tensor": [[1.54, 0, 0.05], [0, 1.23, 0], [0.01, 0, 1.29]]}, {"site": "Zn1", "mean": 2.16, "tensor": [[2.12, 0, 0.21], [0, 2.14, 0], [0.07, 0, 2.21]]}, {"site": "Zn2", "mean": 2.25, "tensor": [[1.93, 0, -0.2], [0, 2.41, 0], [-0.05, 0, 2.42]]}, {"site": "F1", "mean": -1.2, "tensor": [[-1.13, 0, -0.15], [0, -1.13, 0], [-0.2, 0, -1.33]]}, {"site": "F2", "mean": -1.15, "tensor": [[-1.06, 0, -0.36], [0, -1.25, 0], [-0.37, 0, -1.15]]}, {"site": "F3", "mean": -1.17, "tensor": [[-1.18, -0.2, 0.27], [-0.19, -1.16, -0.17], [0.29, -0.13, -1.17]]}], "infrared_active_frequencies_cm-1": [65, 69, 97, 123, 148, 160, 183, 191, 219, 220, 249, 301, 318, 346, 367, 370, 405, 411], "permittivity_that_each_adds": [0.25, 0.81, 0.65, 0.19, 0.26, 0.18, 0.03, 0.31, 0.35, 0.24, 0.19, 0.42, 0.51, 0.32, 0.1, 0.08, 0.0, 0.05], "other_optical_frequencies_cm-1": [45, 62, 82, 87, 118, 135, 162, 201, 210, 220, 233, 272, 294, 322, 362, 372, 427, 442], "highest_polar_longitudinal_frequency_cm-1": 455}, "ground_state": {"method": "r²SCAN", "program": "dft", "energy_above_hull_meV_per_atom": 57, "magnetic_order": "none"}, "notes_on_the_results": {"notes": ["Of the 4.94 that the ions add to the mean permittivity, 0.81 comes from the vibration at 69 cm⁻¹ (kinetic energy 41% Zn, 33% Ag and 26% F), 0.65 from that at 97 cm⁻¹ (42% Ag, 36% F and 22% Zn) and 0.51 from that at 318 cm⁻¹ (69% F and 30% Zn). The lowest vibration that adds 0.1 or more is at 65 cm⁻¹ (54% Ag, 31% Zn and 14% F), and adds 0.25. The polar vibrations' mean frequency, weighted by what each adds and taken over inverse squares, is 116 cm⁻¹.", "The lowest optical vibration's kinetic energy is 61% Ag, 23% Zn and 16% F, and the highest one's 96% F.", "The structure's symmetry forbids piezoelectricity."]}, "run_times": {"this_property": ["r²SCAN DFPT Γ-point phonons, permittivity and Born charges with their ground state (13 atoms, 90 k-points, further k-points of its own for the field's response): 63 s on 16 vCPUs (Intel Xeon)."]}}